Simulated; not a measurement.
{"formula": "TaNiPd2", "space_group": "Pmmn", "property": "optical response and colour of a metal", "method": {"name": "r²SCAN", "program": "dft", "known_error": "In our tests on 21 metals, its reflectance near 633 nm missed the measured one by 4 percentage points in the median, but by 19 to 28 in copper, TiN and AuAl₂, and in an earlier test by 38 in VN."}, "notes": ["The spectrum is that of independent particles, without local fields or spin–orbit coupling. The free electrons' damping isn't calculated, but taken as 0.1 eV. The transitions between bands are smeared by 0.1 eV, and their lifetimes, which would smooth peaks and dips, are left out.", "A reflectance is a flat surface's at normal incidence, and the colour is that of its mirror reflection in daylight. They and ε are means over polarisations. The film is free-standing and has that mean ε, and the sunlight is AM1.5G. The sphere is far smaller than the wavelength, and a value for a range is a mean over photon energy.", "The lowest plasmon is taken as the first energy at which ε₁ rises through zero with an ε₂ under 2, or under 5 if that zero is sharp. The strongest peak of energy loss can lie far higher. Over 8 eV ε₁ often grazes zero, so the plasmon can be many eV wide, and another zero could have counted. Its energy hasn't been tested against measurement."], "structure": {"origin_choice": 2, "cell": {"a": 4.427, "b": 5.354, "c": 4.8}, "sites": [["Ta", "2a", 0.25, 0.25, 0.1441], ["Ni", "2b", 0.25, 0.75, 0.1576], ["Pd", "4e", 0.25, 0.5, 0.666]], "relaxed_in": "r²SCAN", "starting_structure": "a calculated one from the Alexandria database"}, "values": {"unscreened_plasma_energy_of_free_electrons_eV": 3.87, "least_unscreened_plasma_energy_over_polarisations_eV": 3.15, "polarisation_of_plasmon_and_onset": "along b", "lowest_plasmon_eV": 9.83, "interband_onset_eV": null, "reflectance_percent": {"450 nm": 55, "550 nm": 56, "633 nm": 57, "650 nm": 57}, "permittivity_at_633_nm": {"ε1": 8.7, "ε2": 31}, "interband_ε2": {"0.5 eV": 33, "0.75 eV": 25, "1 eV": 28, "1.25 eV": 24, "1.5 eV": 27, "2 eV": 30, "3 eV": 24, "5 eV": 9.6}, "colour_CIELAB": {"L*": 80, "a*": 0, "b*": 1, "C*": 1}, "sunlight_absorbed_by_an_opaque_piece_percent": 44, "daylight_through_a_10_nm_film_percent": 15, "width_of_hyperbolic_range_eV": 0.0, "absorption_of_a_small_sphere_in_water_um2_per_um3": {"400 to 700 nm": 9.0, "700 to 1350 nm": 3.5}, "mean_interband_ε2_from_800_to_2500_nm": 26}, "ground_state": {"method": "r²SCAN", "program": "dft", "energy_above_hull_meV_per_atom": 44, "magnetic_order": "none"}, "notes_on_the_results": {"notes": ["The free electrons' plasma energy is 3.87 eV (4.2 along a, 4.2 along b and 3.2 along c). The plasmon is given for light polarised along b, where the crystal conducts best. That polarisation's ε₁ first rises through zero at 0.65 eV, but with an ε₂ of 27 that is too damped to count as a plasmon. The lowest zero that is sharp, or has little loss, is the plasmon at 9.83 eV.", "Up to 8 eV, the mean ε₂ of the transitions between bands has a local peak of 32 at 1.8 eV. For light polarised along b, the ε₂ of the transitions between bands is already over 1 at 0.3 eV, the lowest energy that is looked at, so no onset is given. A clear window, in which it stays under 1 just above the plasmon, is looked for only where the plasmon lies under 5 eV.", "At 633 nm, depending on the polarisation, it reflects 56% along a, 61% along b and 54% along c, a contrast of 6 points by the unrounded values.", "The absorption of a small sphere of it in water has no strong, clear peak between 0.5 and 5 eV, but rises to 55 μm² per μm³ by 5 eV. The sphere's plasmon needs ε₁ near −3.5 and a small ε₂.", "From 2.89 eV to 3.42 eV, ε₁ is negative for one polarisation and positive for another, and that is the widest of several such stretches. But to count as hyperbolic it has to be larger in size than ε₂ in both, and no such range is 0.05 eV wide. Within that stretch it comes nearest at 3.16 eV, where ε is 1.2 + 23i along a, −4.6 + 21i along b and 4.7 + 23i along c."]}, "run_times": {"this_property": ["r²SCAN single point with independent-particle optics (8 atoms, 504 k-points, 252-point k-mesh for the optics, 145 bands, k·p interpolation between the k-points): 57 s on 4 vCPUs (AMD EPYC)."]}}